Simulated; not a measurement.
{"formula": "WMo2Se6", "space_group": "P3m1", "property": "dielectric response", "method": {"name": "r²SCAN perturbation theory for the field, and r²SCAN+rVV10 finite displacements for the vibrations, at 0 K", "program": "dft", "known_error": "In our tests against measurements, in r²SCAN, electronic permittivities over 5, in transition metals' compounds, were typically 16% too high (12 crystals), and static ones under 20 in those compounds were 13% off (10, mostly measured at room temperature)."}, "notes": ["In our tests on crystals that have gaps under 1.5 eV and no Pb or Bi, the electronic permittivity was up to 40% off.", "The indices and the reflectance, at normal incidence, hold well below the gap and above the vibrations, and the polarisability is by Clausius and Mossotti's relation. A single permittivity is a mean over directions, and the single index and the reflectance follow from the mean electronic permittivity. The principal indices are listed lowest first, and the birefringence is their spread.", "Tensors have x along a and y in the plane of a and b, and a Born tensor is that of the atom at its site's listed position, with a row for each direction of the field. An element's sites are numbered in the structure's order.", "The listed frequencies are harmonic, at Γ and transverse, with each degenerate set given once. Stability away from Γ wasn't calculated.", "The values leave out spin–orbit coupling."], "caution": "Some of these results are doubtful; see the notes after them.", "structure": {"cell": {"a": 3.303, "c": 20.275}, "sites": [["W", "1a", 0, 0, 0], ["Mo", "1a", 0, 0, 0.3535], ["Mo", "1b", "1/3", "2/3", 0.6765], ["Se", "1a", 0, 0, 0.5947], ["Se", "1a", 0, 0, 0.7583], ["Se", "1b", "1/3", "2/3", 0.0821], ["Se", "1b", "1/3", "2/3", 0.2718], ["Se", "1b", "1/3", "2/3", 0.4353], ["Se", "1b", "1/3", "2/3", 0.9179]], "relaxed_in": "r²SCAN+rVV10", "starting_structure": "a calculated one from the Alexandria database"}, "values": {"static_permittivity": 12.1, "electronic_permittivity": 11.9, "ionic_permittivity": 0.23, "refractive_index": 3.44, "principal_refractive_indices": [2.388, 3.866, 3.866], "birefringence": 1.478, "reflectance_below_the_gap": 0.303, "electronic_polarisability_Å3_per_formula_unit": 35.8, "static_permittivity_tensor": [[15.3, 0, 0], [0, 15.3, 0], [0, 0, 5.74]], "electronic_permittivity_tensor": [[14.9, 0, 0], [0, 14.9, 0], [0, 0, 5.7]], "born_charges_e": [{"site": "W", "mean": -0.88, "tensor": [[-1.06, 0, 0], [0, -1.06, 0], [0, 0, -0.51]]}, {"site": "Mo1", "mean": -1.28, "tensor": [[-1.61, 0, 0], [0, -1.61, 0], [0, 0, -0.6]]}, {"site": "Mo2", "mean": -1.29, "tensor": [[-1.62, 0, 0], [0, -1.62, 0], [0, 0, -0.64]]}, {"site": "Se1", "mean": 0.65, "tensor": [[0.81, 0, 0], [0, 0.81, 0], [0, 0, 0.32]]}, {"site": "Se2", "mean": 0.65, "tensor": [[0.81, 0, 0], [0, 0.81, 0], [0, 0, 0.34]]}, {"site": "Se3", "mean": 0.43, "tensor": [[0.53, 0, 0], [0, 0.53, 0], [0, 0, 0.24]]}, {"site": "Se4", "mean": 0.64, "tensor": [[0.8, 0, 0], [0, 0.8, 0], [0, 0, 0.3]]}, {"site": "Se5", "mean": 0.64, "tensor": [[0.81, 0, 0], [0, 0.81, 0], [0, 0, 0.31]]}, {"site": "Se6", "mean": 0.44, "tensor": [[0.53, 0, 0], [0, 0.53, 0], [0, 0, 0.24]]}], "infrared_active_frequencies_cm-1": [4, 21, 31, 37, 168, 169, 175, 244, 246, 248, 253, 287, 287, 309, 354, 355], "permittivity_that_each_adds": [0.0, 0.0, 0.0, 0.0, 0.0, 0.0, 0.0, 0.0, 0.0, 0.04, 0.0, 0.06, 0.12, 0.0, 0.01, 0.0], "other_optical_frequencies_cm-1": [], "highest_polar_longitudinal_frequency_cm-1": 355}, "ground_state": {"method": "r²SCAN+rVV10", "program": "dft", "energy_above_hull_meV_per_atom": 9, "magnetic_order": "none"}, "notes_on_the_results": {"notes": ["The least direct gap is only 1.37 eV in r²SCAN+rVV10, whose gaps are usually too narrow, so the electronic permittivity and the figures that grow with it may be too large. In our tests r²SCAN's ε∞ was 7% above measurement in GaAs, but 29% in Cu₂O, whose band edge has d states.", "Of the 0.23 that the ions add to the mean permittivity, 0.12 comes from the vibration at 287 cm⁻¹ (kinetic energy 62% Mo and 38% Se), 0.06 from that at 287 cm⁻¹ (62% Mo and 38% Se) and 0.04 from that at 248 cm⁻¹ (54% Se and 46% W). The polar vibrations' mean frequency, weighted by what each adds and taken over inverse squares, is 282 cm⁻¹. That leaves out those under 248 cm⁻¹, which together add under 0.01.", "The lowest optical vibration's kinetic energy is 55% Se, 25% W and 20% Mo, and the highest one's 62% Mo and 38% Se.", "The lowest frequency is too near zero to tell whether the crystal would distort, since for such a vibration a real one under 20 cm⁻¹ can't be told from an imaginary one.", "In this method a strain lowers the structure's energy, so it is mechanically unstable, and these values are for it undistorted.", "The remaining notes are on the crystal's structure and ground state.", "At its size, the gap in r²SCAN+rVV10 is typically 20 to 40% too narrow, by our tests, and can be under half the real one."]}, "run_times": {"this_property": ["r²SCAN+rVV10 finite-difference Γ-point phonons with their ground state (9 atoms, 144 k-points): 89 s on 16 vCPUs (AMD EPYC).", "r²SCAN DFPT permittivity and Born charges with their ground state (9 atoms, 144 k-points, further k-points of its own for the field's response): 29 s on 16 vCPUs (AMD EPYC).", "Together these used 31 vCPU-minutes."]}}